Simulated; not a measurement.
{"formula": "Rb2MnP2S6", "space_group": "P2_1/c", "property": "refractive index and optical absorption", "method": {"name": "r²SCAN+rVV10 by independent particles, moved to HSE06's gap, without excitons, local fields, phonons or spin–orbit coupling", "program": "dft", "known_error": "We have no test on magnets, and in our tests on 54 other crystals with direct gaps over 1.2 eV, it missed the refractive index measured below the gap by 3% on average."}, "notes": ["In a magnet one shift for all transitions is crude, and those within an ion's own shell, which colour many such crystals, are missing.", "The onsets share the error of HSE06's gap. In our tests on eight chalcogenides of divalent manganese, HSE06 missed the measured gap by 0.3 eV on average, and was about 1 eV too narrow in the one oxide.", "The remaining notes are on the crystal's structure and ground state.", "Without a U, the gap in r²SCAN+rVV10 of a compound with moments on an open d shell can be several times too narrow.", "r²SCAN+rVV10 can choose the wrong magnetic order, or give one to a crystal that really has none."], "values": {"refractive_index_at_long_wavelengths": 2.08, "electronic_permittivity": 4.34, "refractive_index_at_589_nm": 2.15, "refractive_index_at_589_nm_by_polarisation": {"nearly perpendicular to the ab plane": 2.05, "along b": 2.12, "at 9° from a": 2.27}, "birefringence_at_long_wavelengths": 0.192, "birefringence_at_589_nm": 0.218, "abbe_number": 22, "onset_of_direct_absorption_at_1_per_μm_eV": 3.64, "onset_above_band_gap_eV": 0.2, "onset_of_direct_absorption_at_10_per_μm_eV": 4.02, "direct_absorption_at_589_nm_per_μm": 0, "efficiency_of_an_ideal_solar_cell_0.5_μm_thick_by_direct_absorption_percent": 0.9}, "structure": {"cell": {"a": 6.124, "b": 12.239, "c": 8.991, "beta": 124.55}, "sites": [["Rb", "4e", 0.2949, 0.1745, 0.5244], ["Mn", "2a", 0, 0, 0], ["P", "4e", 0.3423, 0.5408, 0.3728], ["S", "4e", 0.0443, 0.0698, 0.7451], ["S", "4e", 0.2235, 0.6689, 0.4534], ["S", "4e", 0.4727, 0.0774, 0.2481]], "relaxed_in": "r²SCAN+rVV10", "starting_structure": "a measured one from the Crystallography Open Database"}, "ground_state": {"method": "r²SCAN+rVV10", "program": "dft", "energy_above_hull_meV_per_atom": 0, "magnetic_order": "antiferromagnetic"}, "notes_on_the_results": {"notes": ["Every transition is moved up by 1.18 eV, which makes the least direct gap 3.44 eV, as in HSE06. That is also its band gap.", "The transition across r²SCAN+rVV10's least direct gap is forbidden or nearly so: its Kane energy 2|p|²/m is under 0.01 eV. The first transition at that point whose mean Kane energy is 1 eV or more lies 1.79 eV higher.", "Some polarisation reaches 1 per μm at 3.49 eV, and each has done so by 3.70 eV. But they don't all reach it at once until 4.03 eV.", "Up to 10 eV, the mean ε₂, smoothed, has peaks of 0.63 at 4.1 eV and 6.8 at 9.6 eV."]}, "run_times": {"this_property": ["HSE06 single point with band energies (44 atoms, 6 k-points, bands at 6 k-points, spin-polarised): 2.3 min on 32 vCPUs (AMD EPYC).", "r²SCAN+rVV10 single point with independent-particle optics, 2 runs (44 atoms, 36 k-points, spin-polarised): 2.2 min (1 k-point for the optics, 96 empty bands) and 57 min (221 empty bands) on 16 vCPUs (AMD EPYC).", "Together these used 17 vCPU-hours."]}}